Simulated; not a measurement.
{"formula": "Nb2Rh2InBi", "space_group": "I-42d", "property": "effective masses", "method": {"name": "r²SCAN without spin–orbit coupling or phonons, as the bare bands' conductivity masses, averaged over each edge's carriers at 300 K", "program": "The DFT code and BoltzTraP2 26.3.1", "known_error": "We have no test on the edges of a gap that may lie between d levels, whose masses depend strongly on the functional."}, "notes": ["A carrier's mass is the harmonic mean over directions.", "The distance to the next band is the least at one k-point, among the states within 0.1 eV of the edge.", "Spin–orbit coupling on its heavy atoms can change the masses markedly.", "Spin–orbit coupling splits a degenerate valence top, and can make the holes' density-of-states mass lighter.", "The remaining notes are on the crystal's structure and ground state.", "Without spin–orbit coupling, the gap in r²SCAN of a compound of Pb, Bi or Po can be far wider than the real one, as it is in PbTe and Bi₂Te₃."], "values": {"electron_mass_mₑ": 0.33, "electron_masses_by_direction_mₑ": {"in the ab plane": 0.28, "along c": 0.52}, "electron_density_of_states_mass_mₑ": 0.53, "effective_density_of_conduction_states_at_300_K_per_cm3": 9.8e+18, "conduction_bottom_at": "Γ", "distance_to_the_next_conduction_band_eV": 0.0, "hole_mass_mₑ": 0.46, "hole_masses_by_direction_mₑ": {"in the ab plane": 0.34, "along c": 1.5}, "hole_density_of_states_mass_mₑ": 0.83, "effective_density_of_valence_states_at_300_K_per_cm3": 1.9e+19, "valence_top_at": "Γ", "distance_to_the_next_valence_band_eV": 0.0}, "structure": {"cell": {"a": 6.219, "c": 12.471}, "sites": [["Nb", "8c", 0, 0, 0.2448], ["Rh", "8d", 0.2491, 0.25, 0.125], ["In", "4a", 0, 0, 0], ["Bi", "4b", 0, 0, 0.5]], "relaxed_in": "r²SCAN", "starting_structure": "a calculated one from the Open Quantum Materials Database"}, "ground_state": {"method": "r²SCAN", "program": "dft", "energy_above_hull_meV_per_atom": 13, "magnetic_order": "none"}, "notes_on_the_results": {"notes": ["Two bands meet at the valence top, to within 5 meV."]}, "run_times": {"this_property": ["r²SCAN single point with band energies (12 atoms, 5×5×5 k-mesh, bands at 30 k-points): 21 s on 4 vCPUs (AMD EPYC).", "r²SCAN single point with band energies, 5 runs (12 atoms, 5×5×5 k-mesh): from 18 s (bands at 108 k-points) to 31 s (bands at 320 k-points) on 16 vCPUs (AMD EPYC), summing to 2.0 min.", "BoltzTraP2, band interpolation and Boltzmann transport (12 atoms, 9 bands, 426 irreducible k-points): 12 s on 4 vCPUs (AMD EPYC).", "Together these used 34 vCPU-minutes."]}}